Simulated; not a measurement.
{"formula": "CaRu2GeC", "space_group": "Cmcm", "property": "relaxed structure and formation energy", "method": {"name": "r²SCAN", "program": "dft", "known_error": "On alloys and other crystals with few anions or none in our tests, it missed measured formation enthalpies by 0.05 eV per atom and volumes by 1.5% on average. Its competing phases and elements may have used any of our builds. Put on one zero, their energies agreed within 0.13 meV per atom in nine of ten, but about one magnetic run in fifty ended in another state."}, "notes": ["A learned potential took the relaxation's first steps, and DFT finished it. No distortion of lower symmetry was looked for, except any that an order of spins or orbitals brings, so the crystal may be unstable against one.", "The hull is built from a list of measured and predicted phases of these elements, in the same method. Most of those were relaxed by a learned potential and then loosely by DFT, which in a few left the potential's cell as it was.", "In our tests the cohesive energies of 22 transition metals missed by 0.4 eV per atom on average, and a compound carries its elements' errors in proportion.", "The states at the Fermi level are averaged over about 0.1 eV.", "Our list of phases has no other structure of this formula, so none was compared."], "values": {"formation_energy_eV_per_atom": -0.352, "energy_above_hull_meV_per_atom": 49, "cohesive_energy_eV_per_atom": 5.59, "band_gap_eV": 0.0, "states_at_fermi_level_per_eV_per_atom": 0.71, "unenhanced_sommerfeld_coefficient_mJ_per_K2_per_mol_of_atoms": 1.68, "density_g_per_cm3": 6.9, "volume_Å3_per_atom": 15.73, "magnetic_order": "none", "dimensions_of_bonding": 3, "is_polar": false, "nearest_neighbours_Å": {"Ru–C": 1.83, "Ru–Ge": 2.52, "Ca–C": 2.73}, "neighbours": {"Ca": "4 C at 2.73 Å, 3 Ge (1 at 3.02 and 2 at 3.15 Å) and 10 Ru (4 at 3.24, 4 at 3.32 and 2 at 3.51 Å)", "Ru": "1 C at 1.83 Å, 3 Ge (1 at 2.52 and 2 at 2.54 Å), 3 Ru (1 at 2.84 and 2 at 2.86 Å) and 5 Ca (2 at 3.24, 2 at 3.32 and 1 at 3.51 Å)", "Ge": "6 Ru (2 at 2.52 and 4 at 2.54 Å) and 3 Ca (1 at 3.02 and 2 at 3.15 Å)", "C": "2 Ru at 1.83 Å (180° apart) and 4 Ca at 2.73 Å"}, "shortest_distances_of_other_pairs_Å": {"Ca–Ca": 3.77, "Ge–Ge": 3.93}, "lowest_mixture_of_other_formulas": [{"formula": "Ca2Ru2Ge2C", "space_group": "C2/m", "share_of_atoms": 0.7, "formation_energy_eV_per_atom": -0.573, "structure_is_from": "Alexandria"}, {"formula": "Ru", "share_of_atoms": 0.2}, {"formula": "C", "share_of_atoms": 0.1}], "energy_above_that_mixture_meV_per_atom": 49}, "structure": {"cell": {"a": 3.931, "b": 10.971, "c": 7.295}, "sites": [["Ca", "4c", 0, 0.4556, 0.25], ["Ru", "8f", 0, 0.1629, 0.0556], ["Ge", "4c", 0, 0.731, 0.25], ["C", "4a", 0, 0, 0]], "relaxed_in": "r²SCAN", "before_relaxation": {"source": "a calculated one, made by putting other elements into a structure from the Materials Project or the Crystallography Open Database and relaxing it with the learned potential PET-OMat", "space_group": "Cmcm", "cell": {"a": 3.937, "b": 11.049, "c": 7.352}, "sites": [["Ca", "4c", 0, 0.4542, 0.25], ["Ru", "8f", 0, 0.1627, 0.0556], ["Ge", "4c", 0, 0.7289, 0.25], ["C", "4a", 0, 0, 0]]}}, "notes_on_the_results": {"notes": ["Through its 4 C, Ca shares edges with 4 Ca, and corners with 4 Ca (Ca–C–Ca 180°). That count leaves out Ru and Ge.", "The formation energy is relative to fcc Ca, hcp Ru, diamond Ge and graphite.", "No lower state came from starting with parallel or opposed spins."]}, "run_times": {"relaxation_and_ground_state": ["The learned potential PET-MAD, first guess at the structure, which DFT may not use (10 atoms): 11 s on 4 vCPUs (Intel Xeon).", "r²SCAN single point, 8 runs (10 atoms): from 9 s (240 k-points, light settings) to 24 s (240 k-points, spin-polarised, light settings) on 4 vCPUs (AMD EPYC), summing to 2.2 min.", "r²SCAN single point, 3 runs (spin-polarised, light settings): from 10 s (10 atoms, 240 k-points) to 14 s (20 atoms, 120 k-points) on 16 vCPUs (AMD EPYC), summing to 36 s.", "r²SCAN relaxation (10 atoms, 240 k-points, 5 steps): 10 s on 16 vCPUs (AMD EPYC).", "r²SCAN single point with band energies (10 atoms, 300 k-points, bands at 244 k-points): 11 s on 16 vCPUs (AMD EPYC).", "Together these used 25 vCPU-minutes."]}}